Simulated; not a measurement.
{"formula": "C7H10Al3FNO12P3", "space_group": "P-1", "property": "point defect", "of": {"defect": "C vacancy", "site": ["C", "2i", 0.0818, 0.2433, 0.3018]}, "method": {"name": "HSE06 supercell at one k-point, with the atoms held where r²SCAN+rVV10 left them after a search in PBEsol, and corrected for its size", "program": "VASP 6.6.1, with our DFT code for the band gap and the permittivities, and pydefect 0.10.1 for the correction"}, "notes": ["Only the nearest neighbours are listed, so longer bonds may be left out.", "The remaining notes are on the crystal's structure and ground state.", "The gap in r²SCAN+rVV10 is typically 20 to 30% too narrow, by our tests."], "caution": "Some of these results are doubtful; see the notes after them.", "structure": {"cell": {"a": 9.127, "b": 9.265, "c": 9.326, "alpha": 77.93, "beta": 88.15, "gamma": 87.01}, "sites": [["N", "2i", 0.1557, 0.1174, 0.2872], ["H", "2i", 0.0147, 0.7273, 0.7645], ["H", "2i", 0.0354, 0.0973, 0.1074], ["H", "2i", 0.0495, 0.8417, 0.3757], ["H", "2i", 0.0679, 0.1418, 0.7755], ["H", "2i", 0.0656, 0.425, 0.4084], ["H", "2i", 0.095, 0.0186, 0.6566], ["H", "2i", 0.1834, 0.9656, 0.1517], ["H", "2i", 0.2819, 0.3293, 0.5671], ["H", "2i", 0.3294, 0.9665, 0.345], ["H", "2i", 0.4169, 0.0999, 0.5338], ["Al", "2i", 0.1645, 0.6328, 0.0703], ["Al", "2i", 0.3696, 0.6039, 0.6609], ["Al", "2i", 0.4375, 0.1312, 0.9062], ["C", "2i", 0.0111, 0.0802, 0.7083], ["C", "2i", 0.0818, 0.2433, 0.3018], ["C", "2i", 0.0924, 0.0235, 0.1965], ["C", "2i", 0.127, 0.3241, 0.3993], ["C", "2i", 0.248, 0.2721, 0.4848], ["C", "2i", 0.2761, 0.0675, 0.3658], ["C", "2i", 0.3238, 0.1431, 0.4667], ["P", "2i", 0.189, 0.3909, 0.8957], ["P", "2i", 0.3496, 0.8316, 0.8609], ["P", "2i", 0.3827, 0.6418, 0.321], ["O", "2i", 0.0231, 0.3726, 0.8946], ["O", "2i", 0.1951, 0.7818, 0.9244], ["O", "2i", 0.224, 0.4665, 0.0219], ["O", "2i", 0.2299, 0.4936, 0.7486], ["O", "2i", 0.2452, 0.6561, 0.2286], ["O", "2i", 0.2668, 0.2417, 0.9128], ["O", "2i", 0.3257, 0.6485, 0.4764], ["O", "2i", 0.3488, 0.9985, 0.8131], ["O", "2i", 0.3754, 0.7668, 0.7218], ["O", "2i", 0.46, 0.4904, 0.3219], ["O", "2i", 0.4623, 0.7653, 0.9767], ["O", "2i", 0.4871, 0.7647, 0.2691], ["F", "2i", 0.3957, 0.9993, 0.0807]], "relaxed_in": "r²SCAN+rVV10", "starting_structure": "a measured one from the Crystallography Open Database"}, "values": {"host_band_gap_eV": 5.19, "stable_charges": [0], "further_charges_may_be_stable": true, "transition_levels": []}, "ground_state": {"method": "r²SCAN+rVV10", "program": "our DFT code", "energy_above_hull_meV_per_atom": 82, "magnetic_order": "none"}, "notes_on_the_results": {"notes": ["Charges from +2 to −2 were calculated, in a supercell of 74 atoms whose images lie 9.1 Å apart. There, at one mean-value k-point, away from Γ, VASP relaxed ten defect structures with PBEsol, and then, with r²SCAN+rVV10, the best at each charge that the defect held. A relaxation stops, often at its first step in the second functional, once it is predicted to gain under 4 meV more in the first or 8 meV in the second, and that gain is counted. One that runs out of steps may have up to 50 meV left. The size correction (after Kumagai and Oba) uses a static permittivity of 4.2 to 4.7 by axis. Of three sites it is on the one that is lowest at a charge of 0, by 0.10 and 0.59 eV in PBEsol. Its other charges were started only there, and on another site its levels may differ. Of the seven sites that C has, only three were calculated.", "VASP then ran HSE06 on two of the defect's structures and on the perfect cell, with the atoms held. Those are the states that were stable in r²SCAN or might become so, and the hybrid hasn't tested any other charge. The valence-band top is the perfect cell's highest level, moved by r²SCAN's step from its k-point to the true top, and the gap of 5.2 eV is HSE06's by our DFT code.", "The defect seems to be neutral at every Fermi level, with no level found in the gap. No positive state was found to be stable in the gap. No negative state was found to be stable in the gap.", "Counting from the valence-band top, the study from r²SCAN+rVV10's energies, in the same gap, has no level in the gap.", "At a charge of 0, one H atom nearby moves 1.7 Å towards the site, and then has 1 C at 1.10 Å, while one other H atom moves 1.6 Å, and 3 atoms have between them formed 1 C–H bond of 1.10 Å and 1 C–N bond of 1.45 Å.", "The study in r²SCAN has these doubts, which the hybrid hasn't tested. A separate search, for the crystal's doping limits, found this defect lower, with a formation energy at the valence-band top of −2.82 eV at a charge of +2, though perhaps on another site. So a stable charge or a level may be missing or wrong here.", "HSE06 often makes so wide a gap too narrow, by a few tenths of an eV or, in the widest, by over 2 eV, so levels may lie further from one edge or both than is given, and one just inside the true gap may be missed."], "on_the_method": {"known_error": "This sort of defect wasn't checked systematically, but donors' levels deeper than 0.1 eV were 0.3 eV from measured ones on average, and anion vacancies' 0.5 eV."}}, "run_times": {"this_property": ["Our DFT code, r²SCAN single point, 2 runs (74 atoms): 9 s (18 k-points) and 24 s (60 k-points) on 16 vCPUs (AMD EPYC).", "Our DFT code, r²SCAN single point with band energies, 3 runs (74 atoms): from 19 s (36 k-points, bands at 4 k-points) to 49 s (18 k-points, bands at 69 k-points) on 16 vCPUs (AMD EPYC), summing to 99 s.", "Our DFT code, HSE06 single point with band energies (74 atoms, 8 k-points, bands at 2 k-points): 6.3 min on 32 vCPUs (Intel Xeon).", "Our DFT code, r²SCAN DFPT Γ-point phonons, permittivity and Born charges with their ground state (74 atoms, 18 k-points, further k-points of its own for the field's response): 4.2 min on 16 vCPUs (AMD EPYC).", "pydefect, finite-size charge corrections, 10 runs: 2 to 3 s each on 4 vCPUs, summing to 21 s.", "Its runs, timed or not, include those on the perfect crystal, and the semilocal search for the defect's structures."]}}